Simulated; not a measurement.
{"formula": "Sc2Se3", "space_group": "P-31c", "property": "band gap", "method": {"name": "HSE06, without phonons or spin–orbit coupling, but for the values that name the coupling", "program": "dft", "known_error": "In our tests on 150 semiconductors to which it gave 1 to 4 eV, HSE06 missed the measured gap by 0.3 eV on average, and was up to about 1 eV too narrow in ionic ones."}, "notes": ["HSE06's band edges were sought on its k-mesh, at points where the ground state's bands lie at or near their edges, and where its own levels pointed to a narrower gap. So a place that symmetry doesn't fix is usually taken from those bands, and is only rough.", "The change that spin–orbit coupling makes to the gap is from HSE06 made self-consistent with it.", "In our tests on 16 gaps under 4 eV, HSE06 with the coupling was 0.2 eV narrower than measured on average, and it can be 1 eV narrower in an ionic crystal.", "Coordinates of k are in the reciprocal axes of the conventional cell."], "caution": "The crystal's structure or ground state is in some doubt; see the notes after the results.", "values": {"band_gap_eV": 1.8, "gap_type": "indirect", "valence_top_at": "Γ", "conduction_bottom_at": "near k = (0.33, 0.33, 0.42)", "least_direct_gap_eV": 2.07, "least_direct_gap_at": "Γ", "band_gap_with_spin_orbit_eV": 1.64, "least_direct_gap_with_spin_orbit_eV": 1.92}, "measured": ["Measured on Sc2Se3 (Fddd): band gap 2.13 eV."], "structure": {"cell": {"a": 6.687, "c": 12.734}, "sites": [["Sc", "2b", 0, 0, 0], ["Sc", "2c", "1/3", "2/3", 0.25], ["Sc", "4f", "1/3", "2/3", 0.5166], ["Se", "12i", 0.0179, 0.342, 0.1204]], "relaxed_in": "r²SCAN", "starting_structure": "a calculated one from the Open Quantum Materials Database"}, "ground_state": {"method": "r²SCAN", "program": "dft", "energy_above_hull_meV_per_atom": 19, "band_gap_eV": 1.26, "magnetic_order": "none"}, "notes_on_the_results": {"notes": ["The remaining notes are on the crystal's structure and ground state.", "The crystal lies 19 meV per atom above another structure of this formula, one from the Materials Project in space group Fddd."]}, "run_times": {"this_property": ["HSE06 single point with band energies (20 atoms, 48 k-points, bands at 3 k-points): 51 s on 32 vCPUs (AMD EPYC).", "HSE06 single point with band energies (20 atoms, 12 k-points, bands at 3 k-points): 30 s on 16 vCPUs (AMD EPYC).", "r²SCAN+SOC single point with band energies (20 atoms, 18 k-points, with a search for the band edges over many further k-points): 16 s on 16 vCPUs (AMD EPYC).", "HSE06+SOC single point with band energies (20 atoms, 12 k-points, bands at 1 k-point): 1.8 min on 32 vCPUs (AMD EPYC).", "Together these used 98 vCPU-minutes."]}}